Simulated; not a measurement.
{"formula": "K2Ac2NpS6", "space_group": "C2/m", "property": "magnetic ground state among collinear orders", "method": {"name": "r²SCAN+rVV10", "program": "dft", "known_error": "On compounds of Ce, Yb and the actinides in our tests, it told rightly whether a magnet has a net moment or is an antiferromagnet in 29 of 41, and gave moments to 30 of 43 that have no magnetic order."}, "notes": ["The moments are spins alone, and a site's is that within a sphere whose radius is about 0.4 of its atom's shortest bond.", "A label such as S1 counts that element's sites, in the structure's order.", "The values with spin–orbit coupling rest on a further run, with no atom moved and the spins started along c. All the others leave it out. A small change in an actinide's spin doesn't show that the coupling matters little.", "A partly filled 5f shell has several states in r²SCAN, and a calculation can end in one that is up to 0.1 eV per atom above the lowest, with another gap and another ranking of the magnetic orders.", "The moments on neptunium are the spins alone, without the orbital moment, which opposes the spin and is usually as large or larger. The real moments on neptunium, and their order, may be quite different, or they may vanish.", "r²SCAN puts the filled 5f levels of neptunium too high and the empty ones too low, so the real gap may be much wider than r²SCAN's.", "With spin–orbit coupling a gap in r²SCAN+rVV10 is usually too narrow, so it needn't be nearer the real one than the gap without."], "caution": "Some of these results are doubtful; see the notes after them.", "structure": {"cell": {"a": 7.508, "b": 12.766, "c": 7.692, "beta": 108.73}, "sites": [["K", "4g", 0, 0.1699, 0], ["Ac", "4h", 0, 0.3353, 0.5], ["Np", "2c", 0, 0, 0.5], ["S", "4i", 0.2318, 0, 0.2943], ["S", "8j", 0.221, 0.1564, 0.7049]], "relaxed_in": "r²SCAN+rVV10", "starting_structure": "a calculated one from the Alexandria database"}, "values": {"magnetic_order": "ferromagnetic", "kind_of_order_is_decided_in_this_method": false, "net_moment_μB_per_formula_unit": 3.0, "magnetisation_T": 0.1, "site_moments_μB": {"Np": 2.94, "S1": -0.03}, "with_spin_orbit": {"sizes_of_spin_moments_μB": {"Np": 2.78}, "net_spin_moment_μB_per_formula_unit": 2.87}, "without_it_on_the_same_k_points": {"sizes_of_spin_moments_μB": {"Np": 2.94}, "net_spin_moment_μB_per_formula_unit": 3.0}, "list_of_orders": [{"order": "spins opposed in all of the Np–Np pairs at 7.41 Å and all at 7.69 Å", "energy_meV_per_magnetic_atom": -0.3}, {"order": "spins opposed in all of the Np–Np pairs at 7.41 Å and none at 7.69 Å", "energy_meV_per_magnetic_atom": -0.3}, {"order": "spins opposed in half of the Np–Np pairs at 7.41 Å and all at 7.69 Å", "energy_meV_per_magnetic_atom": -0.2}, {"order": "spins opposed in half of the Np–Np pairs at 7.41 Å and none at 7.69 Å", "energy_meV_per_magnetic_atom": -0.2}, {"order": "parallel spins", "energy_meV_per_magnetic_atom": 0}]}, "ground_state": {"method": "r²SCAN+rVV10", "program": "dft", "energy_above_hull_meV_per_atom": 85}, "notes_on_the_results": {"notes": ["By their coarse meshes of k-points, the list's energies can be several meV off.", "The magnetic order is undecided, since the lowest states are too close to rank with confidence. One of them has opposed spins and no net moment, and the values are for another. The spins lie 7.4 Å or more apart and hardly couple, so they would be paramagnetic at all but the lowest temperatures.", "No state is clearly lower than this one, of those found from seven collinear starts. The list's distances and energies, per Np, are from rougher runs with fewer k-points, on the structure relaxed from parallel spins. With the full k-points, and relaxed only where that promised a gain, the best other state lies 0.3 meV per Np lower. That is so slight that parallel spins are shown by convention. The gap depends on the order: in r²SCAN+rVV10 and on the same k-points, another state, with opposed spins and no net moment, has a gap that is 0.12 eV wider. The list leaves out further states, from −0.1 up."]}}